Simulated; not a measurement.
{"formula": "C2H6N8O3Pb", "space_group": "P2_1/c", "property": "band gap", "method": {"name": "HSE06, without phonons or spin–orbit coupling, but for the values that name the coupling", "program": "dft", "known_error": "In our tests on 56 compounds of Tl, Pb or Bi, HSE06 without spin–orbit coupling missed the measured gap by 0.5 eV on average, and was usually too wide."}, "notes": ["HSE06's band edges were sought on its k-mesh, at points where the ground state's bands lie at or near their edges, and where its own levels pointed to a narrower gap. So a place that symmetry doesn't fix is usually taken from those bands, and is only rough.", "The change that spin–orbit coupling makes to the gap is from HSE06 made self-consistent with it.", "HSE06's band edges weren't searched for again with the coupling, so its gap with that may really be narrower.", "In our tests on 16 gaps under 4 eV, HSE06 with the coupling was 0.2 eV narrower than measured on average, and it can be 1 eV narrower in an ionic crystal.", "Coordinates of k are in the reciprocal axes of the conventional cell."], "caution": "The crystal's structure or ground state is in some doubt; see the notes after the results.", "structure": {"cell": {"a": 6.539, "b": 13.658, "c": 10.235, "beta": 115.26}, "sites": [["Pb", "4e", 0.1385, 0.1987, 0.0707], ["C", "4e", 0.244, 0.06, 0.532], ["C", "4e", 0.2543, 0.062, 0.6753], ["O", "4e", 0.2242, 0.5923, 0.592], ["O", "4e", 0.252, 0.718, 0.9887], ["O", "4e", 0.4232, 0.7051, 0.3012], ["N", "4e", 0.2134, 0.1137, 0.3305], ["N", "4e", 0.2175, 0.1424, 0.4558], ["N", "4e", 0.2223, 0.1454, 0.7322], ["N", "4e", 0.2351, 0.0184, 0.3308], ["N", "4e", 0.2349, 0.1205, 0.8607], ["N", "4e", 0.254, 0.5179, 0.9564], ["N", "4e", 0.2723, 0.0264, 0.8806], ["N", "4e", 0.2863, 0.5129, 0.2655], ["H", "4e", 0.2272, 0.5534, 0.6734], ["H", "4e", 0.2578, 0.5475, 0.5287], ["H", "4e", 0.2579, 0.6454, 0.984], ["H", "4e", 0.3344, 0.736, 0.0902], ["H", "4e", 0.3671, 0.7344, 0.3673], ["H", "4e", 0.3662, 0.6366, 0.2856]], "relaxed_in": "r²SCAN+rVV10", "starting_structure": "a measured one from the Crystallography Open Database"}, "values": {"band_gap_eV": 5.26, "gap_type": "indirect", "valence_top_at": "near k = (0.14, 0, −0.58)", "conduction_bottom_at": "Γ", "least_direct_gap_eV": 5.32, "least_direct_gap_at": "Γ", "band_gap_with_spin_orbit_eV": 5.1, "least_direct_gap_with_spin_orbit_eV": 5.14}, "ground_state": {"method": "r²SCAN+rVV10", "program": "dft", "energy_above_hull_meV_per_atom": 206, "band_gap_eV": 4.24, "band_gap_with_spin_orbit_eV": 4.12, "magnetic_order": "none"}, "notes_on_the_results": {"notes": ["The remaining notes are on the crystal's structure and ground state.", "Its volume ends 6% smaller than in the measured structure from which it began. The calculation leaves out thermal and zero-point expansion.", "The ground state's band edges weren't searched for again with spin–orbit coupling, so its gap with that may be too wide."]}, "run_times": {"this_property": ["HSE06 single point with band energies, 2 runs (80 atoms, 6 k-points): 21 s (bands at 2 k-points) and 45 s (bands at 9 k-points) on 32 vCPUs (AMD EPYC).", "HSE06+SOC single point with band energies (80 atoms, 6 k-points, bands at 2 k-points): 2.3 min on 32 vCPUs (AMD EPYC).", "Together these used 1.8 vCPU-hours."]}}